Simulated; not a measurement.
{"formula": "LiCeGe2", "space_group": "Pnma", "property": "a calculation that gave no result", "of": {"calculation": "magnetocrystalline anisotropy", "settings": {"functional": "r2SCAN", "self-consistent": false}}, "method": {"name": "magnetocrystalline anisotropy, for the crystal as relaxed in r²SCAN", "program": "dft"}, "notes": ["The remaining notes are on the crystal's structure and ground state.", "r²SCAN leaves the 4f electron of trivalent Ce at the Fermi level, which can make an insulator a metal. A partly filled 4f shell has several states in r²SCAN, and a calculation can end in one that is up to 0.1 eV per atom above the lowest.", "r²SCAN can give a metal moments that are too large, or that the real one lacks, and can choose the wrong order."], "caution": "The crystal's structure or ground state is in some doubt; see the notes after the results.", "structure": {"cell": {"a": 7.874, "b": 3.974, "c": 10.73}, "sites": [["Li", "4c", 0.0087, 0.25, 0.1082], ["Ce", "4c", 0.3646, 0.25, 0.8671], ["Ge", "4c", 0.2757, 0.25, 0.5687], ["Ge", "4c", 0.3403, 0.25, 0.1858]], "relaxed_in": "r²SCAN", "starting_structure": "a measured one from the Crystallography Open Database"}, "ground_state": {"method": "r²SCAN", "program": "dft", "energy_above_hull_meV_per_atom": 0, "magnetic_order": "ferromagnetic", "kind_of_order_is_decided_in_this_method": false}, "notes_on_the_results": {"notes": ["The anisotropy is not settled, since the spins' response to spin–orbit coupling could not be solved.", "The remaining notes are on the crystal's structure and ground state.", "The magnetic order is undecided, since the lowest states are too close to rank with confidence."]}, "run_times": {"this_calculation": ["r²SCAN single point with force-theorem magnetic anisotropy, stopped by an error (16 atoms, 180 k-points, spin-polarised): 2.2 min on 16 vCPUs (AMD EPYC)."]}}